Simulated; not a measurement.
{"material": "amorphous Sr₀.₆Ta₀.₄O₁.₆ on Si", "family": "amorphous insulators on silicon, germanium and other cubic channels", "design": {"channel": "Si", "host": "Sr", "guest": "Ta", "share": 0.4, "nitrogen": 0}, "what": "one cell of amorphous Sr₀.₆Ta₀.₄O₁.₆", "formula": "Sr24Ta16O64", "method": "Quenched from the melt with the learned potential PET-MAD, which also gave the vibrations, and relaxed with its cell in r²SCAN (our DFT code). The gap with vibrations is from one snapshot, so its difference from the gap at rest is noisy. A gap is at Γ. It passes over one filled level for every 20 anions, and up to as many empty ones that are spread over fewer than ten atoms. The optical permittivity is from r²SCAN in VASP.", "check_against_measurements": {"summary": "This method failed its check, against internal photoemission from one group on 12 channels and photoemission from seven groups on silicon. Between channels, a change in the insulator's conduction edge over the channel's valence edge was 0.68 eV off (root mean square), where 0.5 was allowed and predicting no change gives 0.70. A change of insulator was 0.69 eV off for electrons, against 0.64, and 0.87 for holes, against 0.92. Without silica, both were about twice as far off as predicting no change. Against internal photoemission, the conduction edges of insulators other than silica lay 0.5 eV too low on silicon, on average, and 0.5 eV too high on germanium. Barriers for holes were 0.7 eV too high on average, and Al₂O₃'s and HfO₂'s on silicon 0.9 to 2.3 eV too high. Nine of the alloy channels weren't compared, SiGe among them. The channel's gap, which the barrier for electrons subtracts, is unchecked, as are the density, the permittivity and the bonds.", "properties": {}}, "caveats": ["By our own rule, a cell is partly crystallised if its cations' strongest Bragg peak is over half a perfect crystal's. Glassy ones have 0.15 to 0.4 of it, and some lie between.", "The hybrid's gaps of these glasses can miss those of real films by about 2 eV either way. Silica's is 9.9 eV against a measured 8.9 (Afanas'ev and Stesmans, 2000)."], "quench_ps": 13.8, "partly_crystallised": false, "density_g_cm3": 5.367, "optical_permittivity_zz": 3.021, "gap_ev": {"r2scan": 4.061, "hse06": 5.024, "dielectric_dependent_pbe0": 6.493, "dielectric_dependent_pbe0_with_vibrations": 6.256}, "cations": {"Sr": {"anions_around": 6.208, "median_bond_angstrom": 2.549}, "Ta": {"anions_around": 5.0, "median_bond_angstrom": 1.902}}, "largest_force_left_ev_angstrom": 0.042, "structure_from_learned_potential": {"lattice_angstrom": [[12.396, 0.0, 0.0], [0.0, 12.396, 0.0], [0.0, 0.0, 12.396]], "sites_fractional": [["O", 0.4559, 0.5967, 0.9236], ["Sr", 0.1918, 0.9467, 0.7421], ["Sr", 0.6492, 0.5654, 0.9176], ["Sr", 0.118, 0.0395, 0.0563], ["O", 0.5136, 0.1355, 0.8916], ["O", 0.9193, 0.4358, 0.0016], ["O", 0.4877, 0.3328, 0.8324], ["Sr", 0.6226, 0.9718, 0.1534], ["Sr", 0.9185, 0.7745, 0.0475], ["Ta", 0.9329, 0.0131, 0.82], ["O", 0.8844, 0.9013, 0.9005], ["O", 0.2912, 0.0614, 0.1528], ["Sr", 0.4695, 0.928, 0.8701], ["Ta", 0.0226, 0.3125, 0.053], ["O", 0.4044, 0.7291, 0.6416], ["O", 0.6022, 0.7805, 0.5393], ["O", 0.594, 0.082, 0.4819], ["O", 0.1969, 0.0989, 0.6217], ["Sr", 0.0282, 0.255, 0.3349], ["O", 0.9963, 0.9523, 0.6986], ["Ta", 0.208, 0.0771, 0.4747], ["Sr", 0.3015, 0.2538, 0.2101], ["O", 0.4712, 0.9592, 0.2891], ["O", 0.8315, 0.1187, 0.7873], ["O", 0.5579, 0.9457, 0.6924], ["Ta", 0.7121, 0.1081, 0.3977], ["O", 0.1128, 0.3548, 0.9347], ["Ta", 0.3676, 0.9369, 0.1853], ["O", 0.2781, 0.8225, 0.2132], ["Sr", 0.6786, 0.1027, 0.6615], ["O", 0.0897, 0.2834, 0.5381], ["O", 0.7521, 0.6926, 0.7038], ["Ta", 0.7657, 0.5498, 0.6653], ["O", 0.6892, 0.2364, 0.3236], ["O", 0.4777, 0.3997, 0.5685], ["O", 0.1212, 0.232, 0.1393], ["O", 0.6001, 0.1595, 0.098], ["Sr", 0.5082, 0.5973, 0.5343], ["O", 0.0381, 0.7746, 0.522], ["O", 0.0174, 0.9285, 0.173], ["O", 0.3301, 0.7768, 0.8607], ["Ta", 0.0106, 0.4063, 0.5727], ["Sr", 0.2147, 0.6718, 0.5727], ["O", 0.8148, 0.1212, 0.5043], ["Ta", 0.1525, 0.7302, 0.8869], ["O", 0.2788, 0.1898, 0.4051], ["Sr", 0.2838, 0.359, 0.5299], ["O", 0.1507, 0.8574, 0.9639], ["O", 0.339, 0.0537, 0.8001], ["Sr", 0.9476, 0.759, 0.699], ["O", 0.0641, 0.0722, 0.8695], ["O", 0.9411, 0.6135, 0.2079], ["Ta", 0.5431, 0.2506, 0.9939], ["O", 0.7987, 0.9086, 0.1272], ["O", 0.488, 0.2006, 0.6619], ["O", 0.2031, 0.3953, 0.3297], ["O", 0.7503, 0.4533, 0.2094], ["O", 0.4175, 0.3096, 0.0495], ["O", 0.2904, 0.2847, 0.7643], ["Sr", 0.7423, 0.4029, 0.396], ["O", 0.5648, 0.7513, 0.7985], ["O", 0.3314, 0.5551, 0.7446], ["O", 0.2065, 0.6068, 0.9554], ["O", 0.3384, 0.5507, 0.4432], ["O", 0.7953, 0.4902, 0.8021], ["Sr", 0.3147, 0.4393, 0.9062], ["Sr", 0.9562, 0.6399, 0.4092], ["Sr", 0.8148, 0.3032, 0.8473], ["Ta", 0.8839, 0.9611, 0.2394], ["O", 0.1498, 0.7537, 0.737], ["O", 0.3265, 0.5523, 0.1969], ["Sr", 0.1198, 0.8469, 0.3392], ["Ta", 0.4042, 0.1876, 0.7816], ["O", 0.9527, 0.368, 0.1848], ["Sr", 0.7739, 0.2523, 0.1482], ["O", 0.8844, 0.1139, 0.2611], ["Sr", 0.4755, 0.9296, 0.4895], ["O", 0.0053, 0.6918, 0.8868], ["O", 0.6977, 0.5289, 0.5297], ["O", 0.2776, 0.9451, 0.4575], ["Sr", 0.3504, 0.69, 0.0662], ["Ta", 0.2495, 0.5381, 0.3224], ["O", 0.9267, 0.2107, 0.0055], ["Sr", 0.0018, 0.5035, 0.8461], ["O", 0.4533, 0.891, 0.0684], ["O", 0.1286, 0.4966, 0.5773], ["O", 0.9705, 0.358, 0.7136], ["O", 0.9112, 0.5559, 0.6188], ["O", 0.7244, 0.9811, 0.3163], ["O", 0.0753, 0.0514, 0.4106], ["Ta", 0.5533, 0.3736, 0.6933], ["O", 0.6876, 0.3132, 0.6768], ["O", 0.5918, 0.5197, 0.7208], ["O", 0.6629, 0.3407, 0.9785], ["Sr", 0.1095, 0.2261, 0.7535], ["Ta", 0.415, 0.6725, 0.7873], ["Sr", 0.9246, 0.9544, 0.5187], ["O", 0.9302, 0.4151, 0.4429], ["O", 0.7931, 0.6141, 0.0407], ["O", 0.9107, 0.8604, 0.3488], ["Ta", 0.6456, 0.8221, 0.6741], ["O", 0.146, 0.6438, 0.3497], ["O", 0.7733, 0.9025, 0.6583], ["Ta", 0.8623, 0.5143, 0.1309]]}, "structure_after_r2scan": {"lattice_angstrom": [[12.275, -0.105, 0.406], [-0.105, 12.431, -0.108], [0.406, -0.108, 12.226]], "sites_fractional": [["O", 0.4508, 0.5833, 0.9308], ["Sr", 0.2088, 0.9633, 0.7171], ["Sr", 0.6409, 0.5379, 0.9529], ["Sr", 0.1057, 0.0358, 0.058], ["O", 0.4883, 0.117, 0.909], ["O", 0.909, 0.4391, 0.0199], ["O", 0.5422, 0.2916, 0.824], ["Sr", 0.5945, 0.9737, 0.1506], ["Sr", 0.8855, 0.7759, 0.0175], ["Ta", 0.946, 0.0212, 0.8085], ["O", 0.8743, 0.9117, 0.8801], ["O", 0.2675, 0.0408, 0.1643], ["Sr", 0.4585, 0.9128, 0.8661], ["Ta", 0.0182, 0.3163, 0.0673], ["O", 0.3927, 0.6519, 0.6379], ["O", 0.5845, 0.8081, 0.5485], ["O", 0.6145, 0.0981, 0.5036], ["O", 0.2004, 0.1384, 0.6357], ["Sr", 0.0101, 0.2543, 0.3556], ["O", 0.0108, 0.961, 0.6819], ["Ta", 0.2176, 0.0996, 0.4888], ["Sr", 0.2981, 0.231, 0.2154], ["O", 0.4419, 0.9449, 0.2963], ["O", 0.8616, 0.1391, 0.7784], ["O", 0.6116, 0.9521, 0.7415], ["Ta", 0.725, 0.1115, 0.3923], ["O", 0.111, 0.3684, 0.9487], ["Ta", 0.3408, 0.9175, 0.1947], ["O", 0.2532, 0.7976, 0.2203], ["Sr", 0.719, 0.094, 0.6607], ["O", 0.102, 0.2977, 0.5359], ["O", 0.7556, 0.7044, 0.7132], ["Ta", 0.7593, 0.5518, 0.6796], ["O", 0.6887, 0.24, 0.3331], ["O", 0.5186, 0.4294, 0.5395], ["O", 0.1136, 0.2283, 0.1415], ["O", 0.6017, 0.1565, 0.0947], ["Sr", 0.527, 0.6205, 0.492], ["O", 0.0263, 0.7655, 0.4929], ["O", 0.9813, 0.9099, 0.1461], ["O", 0.3406, 0.7448, 0.8432], ["Ta", 0.0207, 0.416, 0.5857], ["Sr", 0.2085, 0.6838, 0.5317], ["O", 0.838, 0.1275, 0.4868], ["Ta", 0.1674, 0.7383, 0.8603], ["O", 0.3196, 0.1878, 0.4144], ["Sr", 0.3076, 0.3713, 0.5199], ["O", 0.1793, 0.8603, 0.9491], ["O", 0.3906, 0.0388, 0.7314], ["Sr", 0.9527, 0.7643, 0.6868], ["O", 0.0754, 0.0684, 0.8676], ["O", 0.9409, 0.6277, 0.2167], ["Ta", 0.543, 0.2438, 0.9921], ["O", 0.7609, 0.8895, 0.1223], ["O", 0.4455, 0.2625, 0.6516], ["O", 0.2191, 0.3777, 0.3305], ["O", 0.7508, 0.4648, 0.2517], ["O", 0.4222, 0.3056, 0.0605], ["O", 0.2967, 0.2385, 0.8478], ["Sr", 0.7183, 0.394, 0.448], ["O", 0.5523, 0.7513, 0.7813], ["O", 0.4041, 0.4681, 0.7526], ["O", 0.1925, 0.6019, 0.9212], ["O", 0.3528, 0.5613, 0.3968], ["O", 0.7941, 0.5103, 0.8236], ["Sr", 0.3075, 0.4306, 0.9477], ["Sr", 0.9128, 0.6141, 0.4308], ["Sr", 0.8149, 0.3199, 0.8504], ["Ta", 0.8491, 0.9468, 0.2286], ["O", 0.164, 0.7701, 0.7105], ["O", 0.2907, 0.5287, 0.1503], ["Sr", 0.0613, 0.7761, 0.2831], ["Ta", 0.4181, 0.179, 0.7818], ["O", 0.95, 0.3754, 0.2024], ["Sr", 0.7615, 0.2655, 0.1523], ["O", 0.8617, 0.0997, 0.2571], ["Sr", 0.4768, 0.9643, 0.4915], ["O", 0.0123, 0.7111, 0.8702], ["O", 0.7249, 0.5731, 0.5259], ["O", 0.2741, 0.9634, 0.509], ["Sr", 0.3292, 0.6895, 0.048], ["Ta", 0.2477, 0.521, 0.2989], ["O", 0.9224, 0.2174, 0.0121], ["Sr", 0.0059, 0.5188, 0.8634], ["O", 0.4313, 0.8773, 0.072], ["O", 0.1421, 0.5075, 0.5873], ["O", 0.9811, 0.3692, 0.7305], ["O", 0.9146, 0.5574, 0.6354], ["O", 0.6918, 0.9822, 0.3144], ["O", 0.093, 0.0809, 0.4115], ["Ta", 0.5327, 0.3986, 0.6866], ["O", 0.697, 0.3885, 0.6625], ["O", 0.5899, 0.549, 0.7334], ["O", 0.6628, 0.3436, 0.995], ["Sr", 0.1154, 0.2431, 0.7809], ["Ta", 0.4444, 0.6379, 0.7785], ["Sr", 0.9519, 0.9547, 0.4954], ["O", 0.9264, 0.411, 0.467], ["O", 0.7772, 0.6106, 0.0678], ["O", 0.8788, 0.8584, 0.3412], ["Ta", 0.6638, 0.8271, 0.6709], ["O", 0.1305, 0.6037, 0.3464], ["O", 0.7927, 0.9023, 0.6216], ["Ta", 0.857, 0.5211, 0.1538]]}, "run_times": ["r²SCAN and HSE06 on the channel's crystal in our DFT code (8 atoms): 26 s on 16 vCPUs (Intel Xeon).", "melt, quench and vibrations of the glass with PET-MAD, 6 runs (104 atoms): 2,223 to 2,954 s each on 4 vCPUs (AMD EPYC).", "r²SCAN relaxation of the glass in our DFT code, 6 runs (104 atoms): 167 to 684 s each on 16 vCPUs (AMD EPYC).", "levels of the glass in our DFT code, once with HSE06 and twice with dielectric-dependent PBE0, 6 runs (104 atoms): 292 to 450 s each on 16 vCPUs (AMD EPYC).", "melt and quench of the insulator on the channel with PET-MAD, 10 runs (208 atoms): 843 to 2,215 s each on 16 vCPUs (AMD EPYC, Intel Xeon).", "r²SCAN relaxation of the stack in our DFT code, 10 runs (208 atoms): 135 to 441 s each on 16 vCPUs (AMD EPYC, Intel Xeon)."]}